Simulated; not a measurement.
{"series": "Capture at the levels of Zr_Al in α-Al₂O₃", "what_changes": "the charge", "about": "These values are gathered from the members' own records, and the series may have further members that aren't given here. A pair of members is compared in the methods that have both. The methods disagree on it if two put it in opposite orders, each by more than any stated margin, and it's otherwise too close to tell if one is within that margin. Signs are counted likewise. A percentage is null where the mean size is within the margin. Agreement between methods doesn't show that they're right.", "quantities": [{"quantity": "the level above the valence band, in eV", "methods_and_checks": ["DFT, in supercells of 120 to 224 sites, with the screened hybrid HSE06, r²SCAN with 1/ε∞ of exact exchange (DD-r²SCAN), the middle-range hybrid HISS and plain r²SCAN. Each has its own band edges and its own curves, along the line between the two charges' minima. A small v is a vacancy. HSE06's levels passed their lab check, missing 55 measured ones, mostly in Si, Ge and GaN, by 0.13 eV on average (10% of the gap), while HISS's and r²SCAN's failed it. HSE06's differences within a host missed by 0.14 eV, nearly their own mean size, its only three in oxides were about 0.4 eV too shallow, and no gate oxide or silicon nitride was checked."], "members": [{"member": "(+1/0)", "note": "Its own record has further notes.", "HSE06": 6.14, "DD-r²SCAN": 7.12, "HISS": 6.72, "r²SCAN": 5.41}, {"member": "(0/-1)", "HSE06": 7.37, "DD-r²SCAN": 8.42, "HISS": 8.08, "r²SCAN": 6.55}], "agreement": {"margin": 0.03, "all methods": {"on_each_member's_sign": {"agree": 2, "disagree": 0}, "on_each_pair's_order": {"disagree": 0}}, "DD-r²SCAN against HSE06": {"on_each_member's_sign": {"agree": 2, "disagree": 0}, "on_each_pair's_order": {"disagree": 0}, "mean_difference": 1.02, "mean_absolute_difference_as_percent_of_the_mean_size": 15.0, "mean_absolute_difference_in_changes_between_members_as_percent_of_their_mean_size": 5.7}, "HISS against HSE06": {"on_each_member's_sign": {"agree": 2, "disagree": 0}, "on_each_pair's_order": {"disagree": 0}, "mean_difference": 0.645, "mean_absolute_difference_as_percent_of_the_mean_size": 9.5, "mean_absolute_difference_in_changes_between_members_as_percent_of_their_mean_size": 10.6}, "r²SCAN against HSE06": {"on_each_member's_sign": {"agree": 2, "disagree": 0}, "on_each_pair's_order": {"disagree": 0}, "mean_difference": -0.775, "mean_absolute_difference_as_percent_of_the_mean_size": 11.5, "mean_absolute_difference_in_changes_between_members_as_percent_of_their_mean_size": 7.3}}}, {"quantity": "the mean of the two charges' relaxation energies, in eV", "methods_and_checks": ["DFT, in supercells of 120 to 224 sites, with the screened hybrid HSE06, r²SCAN with 1/ε∞ of exact exchange (DD-r²SCAN), the middle-range hybrid HISS and plain r²SCAN. Each has its own band edges and its own curves, along the line between the two charges' minima. A small v is a vacancy. These missed their lab check: 20 in HSE06, mostly in GaN, were too large by 0.17 eV on average (53% of their mean), as an offset and not a factor, though changes within a host were good to 28%."], "members": [{"member": "(+1/0)", "note": "Its own record has further notes.", "HSE06": 1.17, "DD-r²SCAN": 1.23, "HISS": 1.23, "r²SCAN": 1.13}, {"member": "(0/-1)", "note": "r²SCAN's rests on an extended curve.", "HSE06": 1.13, "DD-r²SCAN": 1.2, "HISS": 1.18, "r²SCAN": 1.12}], "agreement": {"margin": 0.03, "all methods": {"on_each_member's_sign": {"agree": 2, "disagree": 0}, "on_each_pair's_order": {"agree": 0, "disagree": 0}}, "DD-r²SCAN against HSE06": {"on_each_member's_sign": {"agree": 2, "disagree": 0}, "on_each_pair's_order": {"agree": 0, "disagree": 0}, "mean_difference": 0.065, "mean_absolute_difference_as_percent_of_the_mean_size": 5.7, "mean_absolute_difference_in_changes_between_members_as_percent_of_their_mean_size": 25.0}, "HISS against HSE06": {"on_each_member's_sign": {"agree": 2, "disagree": 0}, "on_each_pair's_order": {"disagree": 0}, "mean_difference": 0.055, "mean_absolute_difference_as_percent_of_the_mean_size": 4.8, "mean_absolute_difference_in_changes_between_members_as_percent_of_their_mean_size": 25.0}, "r²SCAN against HSE06": {"on_each_member's_sign": {"agree": 2, "disagree": 0}, "on_each_pair's_order": {"agree": 0, "disagree": 0}, "mean_difference": -0.025, "mean_absolute_difference_as_percent_of_the_mean_size": 2.2, "mean_absolute_difference_in_changes_between_members_as_percent_of_their_mean_size": 75.0}}}, {"quantity": "the classical barrier to capturing an electron, in eV, where the level is in the gap and the curves give one under 2.5", "methods_and_checks": ["DFT, in supercells of 120 to 224 sites, with the screened hybrid HSE06, r²SCAN with 1/ε∞ of exact exchange (DD-r²SCAN), the middle-range hybrid HISS and plain r²SCAN. Each has its own band edges and its own curves, along the line between the two charges' minima. A small v is a vacancy. These missed their lab check: half of 16 in HSE06 were 0.12 to 2.3 eV where the measured activation energy is under 0.09, so a high one doesn't show that the real capture is slow."], "members": [{"member": "(+1/0)", "note": "Its own record has further notes. HSE06's, DD-r²SCAN's and HISS's rest on an extended curve."}, {"member": "(0/-1)", "HSE06": 0.03, "DD-r²SCAN": 0.06, "HISS": 0.01, "r²SCAN": 0.06}]}]}